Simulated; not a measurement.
{"formula": "PbO", "space_group": "P6_3mc", "property": "spin–orbit splittings at the band edges", "method": {"name": "r²SCAN with spin–orbit coupling", "program": "dft", "known_error": "In our tests on 11 semiconductors with no atom heavier than tellurium, r²SCAN's split-off energies were typically 5% under the measured ones (in Carrier and Wei, arXiv:cond-mat/0403409), while its gaps are usually too narrow, and its spin splittings have had only one test against measurement (Sakano et al., arXiv:1205.3005)."}, "notes": ["The bands, and so the gap, were made self-consistent with spin–orbit coupling, with no atom moved.", "The remaining notes are on the crystal's structure and ground state.", "The gap in r²SCAN+rVV10 is typically 20 to 30% too narrow, by our tests."], "caution": "The crystal's structure or ground state is in some doubt; see the notes after the results.", "values": {"r²SCAN_gap_without_the_coupling_eV": 1.88, "r²SCAN_gap_with_the_coupling_eV": 1.86, "valence_top_at": "Γ", "conduction_bottom_at": "M", "valence_spin_splitting_meV": 0, "valence_spin_splitting_coefficient_α_eV_Å": "under 0.05", "conduction_spin_splitting_meV": 0, "conduction_spin_splitting_coefficient_α_eV_Å": 0.05}, "measured": ["Measured on PbO (phase not stated): band gap 1.9 eV (298 K).", "Measured on PbO (α, P4/nmm): band gap 1.96 eV (direct).", "Measured on PbO (phase not stated): band gap 2.0 eV (indirect)."], "structure": {"cell": {"a": 3.982, "c": 12.191}, "sites": [["Pb", "2a", 0, 0, 0], ["Pb", "2b", "1/3", "2/3", 0.2338], ["O", "2a", 0, 0, 0.1843], ["O", "2b", "1/3", "2/3", 0.05]], "relaxed_in": "r²SCAN+rVV10", "starting_structure": "a calculated one from the Alexandria database"}, "ground_state": {"method": "r²SCAN+rVV10", "program": "dft", "energy_above_hull_meV_per_atom": 87, "magnetic_order": "none"}, "notes_on_the_results": {"notes": ["Without the coupling, neither edge is a threefold level that lies clear of the other bands, so no split-off energy is given.", "Spins at the valence edge: the band's two branches lie within 1 meV of each other. Near Γ they have no splitting that is linear in k, or one with a coefficient under 0.05 eV Å. The fit gives about 0.024, which is too small to be resolved here.", "Spins at the conduction edge: the band's two branches lie within 1 meV of each other. Near M they part by 2αk, with a linear coefficient α of 0.05 eV Å along [2 1 0], under 0.05 along [0 1 0], and next to nothing at right angles to both. The spins mix Rashba's pattern with Dresselhaus's. Their component along any one axis makes up at most 90% of their squared length, with each direction of k weighted by its splitting squared. The points that are equivalent to it, or nearly, have other axes, and over them all the share is 50%. Rashba's pattern makes up 20% of the spins' squared length, with the same weights.", "The remaining notes are on the crystal's structure and ground state.", "The crystal lies 87 meV per atom above another structure of this formula, a measured one (COD 9012701) in space group P4/nmm."]}, "run_times": {"this_property": ["r²SCAN single point, 2 runs (8 atoms): 6 s (72 k-points) and 12 s (300 k-points) on 4 vCPUs (AMD EPYC).", "r²SCAN single point with band energies, 2 runs (8 atoms, 72 k-points): 8 s (bands at 19 k-points) and 13 s (bands at 63 k-points) on 4 vCPUs (AMD EPYC).", "r²SCAN+SOC single point with band energies (8 atoms, 72 k-points, with a search for the band edges over many further k-points): 18 s on 16 vCPUs (AMD EPYC).", "Together these used 7.4 vCPU-minutes."]}}